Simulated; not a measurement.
{"formula": "ZnP2", "space_group": "P4_32_12", "property": "band gap under pressure", "method": {"name": "r²SCAN, from cells of slightly less and more volume with the shape and atoms relaxed, at 0 K", "program": "dft", "known_error": "In our tests of r²SCAN on nine mostly stiff crystals without moments, the gap's dE/d ln V was on average 1.0 eV from the measured one and its dE/dP 7 meV per GPa, though a soft crystal's error per GPa can be many times that."}, "notes": ["The remaining notes are on the crystal's structure and ground state.", "The gap in r²SCAN is typically 20 to 30% too narrow, by our tests."], "values": {"gap_slope_with_pressure_meV_per_GPa": -18.1, "gap_slope_with_log_volume_eV": 1.4, "least_direct_gap_slope_with_log_volume_eV": 1.09, "hydrostatic_bulk_modulus_GPa": 77.4}, "measured": ["The measured bulk modulus is 63.6 GPa, by ultrasound, on a single crystal (quoted by Rajpurohit and Sharma, Multidisciplinary Research Journal, 2026).", "Crystals usually soften as they warm, so a modulus that is measured at room temperature tends to lie below the true one at 0 K.", "Measured: bulk modulus 62.91 GPa (listed as experimental)."], "structure": {"cell": {"a": 5.059, "c": 18.43}, "sites": [["Zn", "8b", 0.1373, 0.3456, 0.1991], ["P", "8b", 0.0087, 0.0178, 0.374], ["P", "8b", 0.1808, 0.6967, 0.441]], "relaxed_in": "r²SCAN", "starting_structure": "a measured one from the Crystallography Open Database"}, "ground_state": {"method": "r²SCAN", "program": "dft", "energy_above_hull_meV_per_atom": 0, "band_gap_eV": 1.63, "magnetic_order": "none"}, "notes_on_the_results": {"notes": ["With 2% less and more volume (steps of 0.02 in ln V), and the shape and atoms relaxed, the pressure changes by +1.62 and −1.48 GPa, which is a bulk modulus of 77.4 GPa. Each 1% of volume changes a by 0.33% and c by 0.33%.", "The r²SCAN gap changes by −28 meV when squeezed and by +28 meV when stretched, so dE/d ln V is 1.40 eV and dE/dP is −18.1 meV per GPa.", "The least direct gap changes by −22 meV when squeezed and by +22 meV when stretched, so its dE/d ln V is 1.09 eV and its dE/dP is −14.1 meV per GPa."]}, "run_times": {"this_property": ["r²SCAN relaxation in a fixed cell, 5 runs (24 atoms, 98 k-points): from 41 s (2 steps) to 81 s (3 steps) on 16 vCPUs, summing to 4.9 min.", "r²SCAN single point with band energies, 3 runs (24 atoms, 32 k-points, bands at 22 k-points): 10 to 22 s each on 16 vCPUs (AMD EPYC), summing to 46 s.", "Together these used 90 vCPU-minutes."]}}